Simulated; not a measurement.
{"formula": "BiOI", "space_group": "P4/nmm", "property": "Bader charges", "method": {"name": "r²SCAN+rVV10, with Bader's analysis of the density", "program": "our DFT code", "known_error": "In our tests on over 100 crystals, our DFT code's and VASP's mean charges of an element differed by 0.01 e in the median, and by about 0.3 e at most, in perchlorates, where our DFT code's match a calculation with all the electrons."}, "notes": ["A Bader charge is not an oxidation state: in a salt it's usually smaller, and in an alloy it also counts how the atoms share the space.", "Our own script averages the atoms' charges, and gives any maximum of the density on a bond between two like atoms of a non-metal or metalloid to those atoms.", "The values leave out spin–orbit coupling.", "The remaining notes are on the crystal's structure and ground state.", "The gap in r²SCAN+rVV10 is typically 20 to 30% too narrow, by our tests.", "With spin–orbit coupling a gap in r²SCAN+rVV10 is usually too narrow, so it needn't be nearer the real one than the gap without."], "structure": {"origin_choice": 2, "cell": {"a": 3.99, "c": 9.239}, "sites": [["Bi", "2c", 0.25, 0.25, 0.1319], ["O", "2a", 0.75, 0.25, 0], ["I", "2c", 0.25, 0.25, 0.6689]], "relaxed_in": "r²SCAN+rVV10", "starting_structure": "a measured one from the Crystallography Open Database"}, "values": {"mean_charges_e": {"Bi": 1.78, "O": -1.24, "I": -0.53}, "mean_basin_volumes_Å3": {"Bi": 19.4, "O": 12.6, "I": 41.6}}, "ground_state": {"method": "r²SCAN+rVV10", "program": "our DFT code", "energy_above_hull_meV_per_atom": 0, "magnetic_order": "none"}, "run_times": {"this_property": ["Our DFT code, r²SCAN+rVV10 single point with Bader charges (6 atoms, 256 k-points): 11 s on 4 vCPUs (AMD EPYC)."]}}